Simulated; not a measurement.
{"material": "amorphous Hf₇₀Sr₁₉Zr₁₁ oxide", "nominal_atomic_percent": {"Hf": 24.91, "O": 64.41, "Sr": 6.76, "Zr": 3.91}, "how_its_cells_were_made": "The learned potential PET-MAD-S 1.6 cooled 6 melts of about 101 atoms (starting temperature 4000 to 4500 K) at 88 to 99 K/ps, with its pressure corrected to DFT's, to 45% of their starting temperature, and then to 300 K in a few ps. VASP, in r²SCAN+rVV10 without spin, then relaxed each glass's atoms and volume at 0 K. Springs kept the hot anions from pairing. So fast a quench leaves more disorder than a real glass has, and the composition may really crystallise or unmix.", "cell": "Number 6 of 6. One cell's values scatter about the glass's.", "atoms_in_the_cell": {"Hf": 25, "O": 65, "Sr": 7, "Zr": 4}, "structure": {"method": "A learned potential's quench, last relaxed in r²SCAN+rVV10 by our DFT code.", "cubic_cell_side_angstrom": 11.236, "positions_angstrom": {"Hf": [[10.2, 9.85, 0.59], [9.46, 3.27, 1.35], [0.89, 8.25, 2.25], [3.53, 5.55, 1.28], [7.5, 0.68, 0.57], [2.24, 2.51, 10.88], [8.03, 2.51, 8.79], [6.1, 6.73, 7.15], [9.39, 6.42, 1.63], [5.25, 0.5, 9.3], [9.99, 1.42, 6.43], [5.43, 8.04, 10.4], [8.37, 4.22, 5.69], [2.46, 2.46, 2.87], [10.8, 0.62, 3.1], [8.85, 6.41, 8.92], [10.99, 4.6, 3.92], [3.8, 7.98, 4.41], [10.47, 1.37, 10.23], [7.0, 9.24, 2.49], [10.85, 9.86, 7.93], [3.45, 5.61, 8.81], [6.23, 1.9, 3.36], [3.24, 8.94, 7.5], [1.93, 8.58, 10.48]], "O": [[10.74, 9.81, 2.62], [2.47, 8.9, 3.22], [8.19, 9.98, 0.89], [5.07, 5.03, 7.7], [10.47, 2.65, 2.97], [10.19, 3.32, 5.55], [2.71, 1.35, 1.17], [9.24, 8.54, 8.72], [10.7, 4.88, 1.78], [4.29, 9.45, 5.89], [3.08, 2.33, 6.72], [1.95, 7.11, 0.78], [5.29, 9.11, 3.62], [10.01, 2.08, 8.45], [6.11, 9.78, 9.65], [2.36, 3.92, 1.35], [3.55, 1.62, 9.6], [8.07, 2.4, 6.74], [10.02, 0.71, 1.04], [4.3, 2.43, 3.54], [6.06, 2.32, 8.93], [1.42, 0.92, 3.55], [8.59, 2.52, 10.85], [1.57, 9.56, 8.64], [1.11, 1.42, 9.58], [2.26, 5.19, 7.28], [9.79, 0.51, 4.71], [8.11, 4.8, 1.48], [9.2, 10.88, 7.28], [3.7, 6.33, 3.14], [6.83, 6.97, 9.28], [8.05, 7.5, 2.65], [8.11, 4.45, 8.83], [7.78, 2.15, 2.04], [6.19, 0.76, 4.9], [1.16, 9.73, 0.67], [11.08, 8.42, 6.66], [0.03, 2.95, 0.03], [10.95, 6.92, 3.14], [6.36, 11.22, 7.44], [8.94, 5.2, 4.07], [5.17, 4.57, 1.5], [5.24, 6.67, 5.36], [10.7, 5.93, 8.43], [3.72, 9.2, 10.62], [6.35, 0.04, 2.3], [5.63, 0.76, 11.23], [0.48, 0.38, 7.04], [6.74, 3.55, 4.63], [7.75, 9.58, 4.35], [2.62, 4.31, 10.03], [10.59, 10.54, 9.96], [1.65, 3.94, 3.99], [11.21, 5.82, 5.5], [2.5, 7.68, 6.08], [1.95, 7.04, 9.1], [10.55, 7.89, 0.67], [5.85, 8.27, 1.05], [6.94, 8.66, 6.91], [8.02, 0.42, 9.74], [4.49, 7.62, 8.29], [4.4, 6.25, 10.69], [9.18, 6.12, 10.8], [7.97, 5.99, 6.68], [3.75, 10.88, 8.0]], "Sr": [[6.42, 5.65, 3.2], [3.88, 10.49, 1.61], [0.42, 5.4, 10.66], [6.54, 4.64, 10.8], [5.5, 2.3, 6.58], [3.46, 4.61, 5.4], [9.36, 7.77, 4.95]], "Zr": [[0.79, 6.57, 7.05], [2.31, 1.06, 7.9], [7.72, 9.94, 8.41], [6.23, 10.09, 5.54]]}}, "density": {"method": "The volume that VASP's r²SCAN+rVV10 gave after the learned potential's quench.", "known_error": "It was 4% from the measured density (root mean square) in 45 oxide glasses and dense films.", "g_per_cm3": 7.59}, "thermal_conductivity": {"method": "Calculated by the harmonic theory of Allen and Feldman, in r²SCAN+rVV10 without spin, by our plane-wave PAW DFT code. That relaxed the cell's atoms again at its volume, to 0.003 eV/Å, and found its force constants by perturbation theory, at 500 eV and Γ. They were interpolated to 4×4×4 wavevectors, with the long-ranged forces of the Born charges. A mode's diffusivity sums its couplings to the others by the heat flux, and we gave that sum's delta function a Gaussian's standard deviation of 1 meV, which is four spacings of the lower half of the modes. The modes have Bose–Einstein statistics, and the structure is frozen at every temperature. Anharmonicity, the long free paths of sound waves, any electrons' heat and a film's interfaces are left out.", "known_error": "It usually reads low, and it failed its check on films. For about 55 bulk oxide glasses at room temperature, it gave a median 0.8 of the measured value, and 0.65 to 1.1 for eight in ten. About a quarter of those were measured as diffusivities, which we multiplied by our own heat capacities. For 19 oxide and nitride films the median was 0.8 too, but that range was 0.5 to 1.6, and it predicted the changes between one laboratory's films no better than assuming none. In–Zn and In–Ga–Zn oxides read 0.45 to 0.75, and no oxide of Hf or Zr could be checked. Other temperatures are nearly unchecked, and the cold values can be much lower still, as Si₃N₄'s was at 100 K.", "cautions": ["Some of these results are doubtful; see the notes after them."], "at_300_k_w_per_m_k": 0.734, "along_x_y_and_z_at_300_k_w_per_m_k": [0.732, 0.706, 0.765], "by_temperature_w_per_m_k": {"100 K": 0.392, "150 K": 0.521, "200 K": 0.616, "250 K": 0.685, "300 K": 0.734, "400 K": 0.796, "500 K": 0.83, "600 K": 0.851}, "notes_on_the_results": {"cautions": ["In this cell, some interpolated modes away from Γ are imaginary, and are left out."]}}, "dielectric_response": {"method": "Perturbation theory in r²SCAN+rVV10 by our DFT code, on a shifted 2×2×2 mesh, with the ions' part from the harmonic modes at Γ. One soft mode can dominate that part in a cell.", "known_error": "These weren't themselves checked against measurements. In 356 oxide cells both constants were a median 2% above those of a method in VASP, whose static constant erred by about 25% against measured oxides. That one was 1.6 to 1.8 times too high for five of nine films with much La or Zr, and only 0.4 to 0.6 of the four highest measured constants, those of Nb₂O₅, SrTa₂O₆, LaLuO₃ and a bismuth borate.", "electronic_dielectric_constant": 3.93, "static_dielectric_constant": 17.3, "mean_born_charges_e": {"Hf": 4.82, "O": -2.43, "Sr": 2.59, "Zr": 4.89}}, "run_times": ["r²SCAN+rVV10 relaxation, perturbation theory with a field and Allen–Feldman sums in our DFT code (101 atoms): 871 s on 16 vCPUs (AMD EPYC)."]}